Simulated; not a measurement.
{"formula": "Re2Al", "space_group": "I4/mmm", "property": "relaxed structure and ground state", "method": {"name": "r²SCAN+D3", "program": "dft", "in_general": "The crystal is relaxed with density functional theory in a plane-wave PAW code, using r²SCAN+D3, with spin. That is r²SCAN, a meta-GGA functional, with the D3(BJ) correction for dispersion forces. DFT starts from a learned potential's guess (PET-MAD or PET-OMat) where that lies near the starting structure, and from the starting structure too where the guess goes far. A few collinear magnetic orders are tried wherever a moment survives, and the relaxation keeps the starting symmetry unless such an order lowers it. All this is at 0 K, for perfectly ordered crystals, without zero-point energy, spin–orbit coupling or a Hubbard U. D3 adds an attraction between pairs of atoms, whose strength goes by their elements and their numbers of neighbours. It is used with Becke–Johnson damping and without its three-body term. D4 has one, but its pair terms differ too, since they depend on charges and have other fitted numbers. In the binding between layers, chains or molecules, that difference outweighed the triples in about half of 38 crystals that we compared. For some elements the pairs' strength can change abruptly with the number of neighbours, which put steps of up to 75 meV per atom in the energies of their measured crystals as we scaled the cells. Such steps turned up with Cr, Mn, Fe, Co, Ni, Ge, Mo, Tc, Ru, Pd, In, Sn, W, Re, Tl and Pb, though seldom with some of them."}, "notes": ["The dispersion term of r²SCAN+D3 can change abruptly with an atom's number of neighbours. As we scaled measured crystals' cells, this put steps of up to 8 meV per atom in the energies of some with Re. We didn't check this crystal or its elements' references for such a step. One could make its cell and energy wrong."], "structure": {"cell": {"a": 2.975, "c": 9.518}, "sites": [["Re", "4e", 0, 0, 0.3311], ["Al", "2a", 0, 0, 0]], "relaxed_in": "r²SCAN+D3", "starting_structure": "a calculated one from the Materials Project", "before_relaxation": {"space_group": "I4/mmm", "cell": {"a": 2.994, "c": 9.54}, "sites": [["Re", "4e", 0, 0, 0.331], ["Al", "2a", 0, 0, 0]]}}, "values": {"volume_Å3_per_atom": 14.04, "density_g_per_cm3": 15.75, "formation_energy_eV_per_atom": -0.315, "band_gap_eV": 0.0, "magnetic_order": "none"}, "notes_on_the_results": {"notes": ["Relaxed Re₂Al: space group I4/mmm, 3 atoms in the primitive cell, 14.04 Å³ per atom, 15.75 g/cm³", "Neighbours: Re has 9 Re (4 at 2.61, 4 at 2.97 and 1 at 3.22 Å) and 4 Al at 2.65 Å [1 more Al at 3.15 Å]. Al has 8 Re at 2.65 Å and 4 Al at 2.97 Å.", "Formation energy: −0.315 eV per atom, from hcp Re (space group P6_3/mmc) and fcc Al (space group Fm-3m).", "Magnetism: no moments. No lower state came from starting with parallel spins.", "Band gap (r²SCAN+D3): none, so it is a metal. The density of states at the Fermi level, averaged over about 0.1 eV, is 0.45 per eV per atom."]}, "run_times": {"this_calculation": ["r²SCAN+D3 single point, 4 runs (3 atoms): from 5 s (243 k-points, spin-polarised) to 12 s (800 k-points, spin-polarised, light settings) on 4 vCPUs (Intel Xeon), summing to 29 s.", "r²SCAN+D3 relaxation (3 atoms, 972 k-points, 6 steps): 7 s on 4 vCPUs (Intel Xeon).", "r²SCAN+D3 relaxation (3 atoms, 6,561 k-points, 6 steps): 7 s on 16 vCPUs (AMD EPYC).", "r²SCAN+D3 single point with band energies (3 atoms, 1,125 k-points, bands at 544 k-points): 5 s on 4 vCPUs (AMD EPYC).", "s-dftd3, D3 dispersion energies at several volumes (3 atoms): 1 s on 4 vCPUs (Intel Xeon).", "Together these used 4.7 vCPU-minutes."]}}